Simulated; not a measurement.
{"formula": "HfC", "space_group": "Fm-3m", "property": "the elastic constants, and the bulk, shear and Young's moduli", "method": {"name": "small strains, starting from the crystal as relaxed in r²SCAN+D4", "program": "our DFT code", "run_in": "r²SCAN+D4", "as_run": ["Our DFT code strained the relaxed crystal, in r²SCAN+D4."], "in_general": "The cell is strained slightly along each independent direction, its atoms are relaxed, and the elastic constants are read from the stresses, in the ground state's own method and magnetic order. The moduli are Hill's means for a dense polycrystal at 0 K. They say how a perfect crystal gives at first, and nothing of when it yields or breaks. Our DFT code, VASP or ABINIT gives the forces and stresses, and our own scripts fit the constants to them. Outside our DFT code they also relax the atoms, and they correct VASP's stress for its cutoff."}, "notes": ["Our DFT code strained the relaxed crystal, in r²SCAN+D4."], "values": {"bulk_modulus_in_GPa": 248, "shear_modulus_in_GPa": 197, "Young's_modulus_in_GPa": 468}, "structure": {"cell": {"a": 4.633}, "sites": [["Hf", "4a", 0, 0, 0], ["C", "4b", 0.5, 0.5, 0.5]], "relaxed_in": "r²SCAN+D4", "starting_structure": "a calculated one from the Materials Project"}, "notes_on_the_results": {"notes": ["Elastic constants in GPa (atoms relaxed under strains of about 2%): C₁₁ = 528, C₁₂ = 108, C₄₄ = 190.", "A polycrystal, by Hill's mean: bulk modulus 248 GPa, shear modulus 197 GPa, Young's modulus 468 GPa, Poisson's ratio 0.19.", "A scan of these strained cells with the program dftd4 found no sharp step in D4."]}, "run_times": {"this_calculation": ["Our DFT code, r²SCAN+D4 relaxation in a fixed cell for the elastic constants, 2 runs (2 atoms, 25×25×25 k-mesh, 1 step): 7 to 8 s each on 16 vCPUs (AMD EPYC).", "Our DFT code, r²SCAN+D4 relaxation in a fixed cell for the elastic constants (2 atoms, 25×25×25 k-mesh, 1 step): 7 s on 4 vCPUs (Intel Xeon).", "dftd4, D4 dispersion coefficients under strain (2 atoms): 1 s on 4 vCPUs (Intel Xeon).", "Together these used 4.5 vCPU-minutes."]}}